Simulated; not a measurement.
{"formula": "PtSe2Cl2", "space_group": "C2/m", "property": "relaxed structure and formation energy", "method": {"name": "r²SCAN+rVV10", "program": "dft", "known_error": "On layered crystals in our tests, it missed measured formation enthalpies by 0.08 eV per atom and volumes by 1.9% on average. Its competing phases and elements may have used any of our builds. Put on one zero, their energies agreed within 0.13 meV per atom in nine of ten, but about one magnetic run in fifty ended in another state."}, "notes": ["A learned potential took the relaxation's first steps, and DFT finished it. No distortion of lower symmetry was looked for, except any that an order of spins or orbitals brings, so the crystal may be unstable against one.", "The values with spin–orbit coupling rest on a further run, with no atom moved. All the others leave it out.", "The hull is built from a list of measured and predicted phases of these elements, in the same method. Most of those were relaxed by a learned potential and then loosely by DFT, which in a few left the potential's cell as it was.", "In our tests the cohesive energies of 22 transition metals missed by 0.4 eV per atom on average, and a compound carries its elements' errors in proportion.", "The formation energy is relative to fcc Pt, trigonal Se and Cl₂ molecules.", "Our list of phases has no other structure of this formula, so none was compared.", "In our tests on compounds of Rh, Ir, Pd, Pt or Au with oxygen or a halogen, the gap in r²SCAN+rVV10 was typically 30 to 50% narrower than HSE06's, which may itself be too wide."], "values": {"formation_energy_eV_per_atom": -0.572, "energy_above_hull_meV_per_atom": 0, "cohesive_energy_eV_per_atom": 3.4, "band_gap_eV": 1.12, "gap_is_direct": false, "least_direct_gap_eV": 1.27, "density_g_per_cm3": 6.2, "volume_Å3_per_atom": 22.72, "magnetic_order": "none", "formation_energy_with_spin_orbit_eV_per_atom": -0.572, "band_gap_with_spin_orbit_eV": 1.11, "least_direct_gap_with_spin_orbit_eV": 1.26, "dimensions_of_bonding": 2, "is_polar": false, "nearest_neighbours_Å": {"Pt–Cl": 2.33, "Se–Se": 2.39}, "neighbours": {"Pt": "2 Cl at 2.33 Å and 4 Se at 2.52 Å [PtCl₂Se₄ octahedron, angles 84 to 96°]", "Se": "1 Se at 2.39 Å and 2 Pt at 2.52 Å", "Cl": "1 Pt at 2.33 Å"}, "shortest_distances_of_other_pairs_Å": {"Pt–Pt": 3.74}, "lowest_mixture_of_other_formulas": [{"formula": "PtSe2Cl8", "space_group": "P2_1/c", "share_of_atoms": 0.55, "formation_energy_eV_per_atom": -0.574, "structure_is_by_analogy": true}, {"formula": "PtSe2", "space_group": "P-3m1", "share_of_atoms": 0.45, "formation_energy_eV_per_atom": -0.443, "structure_is_from": "the Materials Project"}], "energy_above_that_mixture_meV_per_atom": -58}, "structure": {"cell": {"a": 13.254, "b": 3.736, "c": 4.639, "beta": 98.43}, "sites": [["Pt", "2a", 0, 0, 0], ["Se", "4i", 0.4365, 0, 0.2892], ["Cl", "4i", 0.1655, 0, 0.253]], "relaxed_in": "r²SCAN+rVV10", "before_relaxation": {"source": "a calculated one from the Alexandria database", "space_group": "C2/m", "cell": {"a": 14.829, "b": 3.81, "c": 4.677, "beta": 101.01}, "sites": [["Pt", "2a", 0, 0, 0], ["Se", "4i", 0.4427, 0, 0.2788], ["Cl", "4i", 0.1503, 0, 0.2734]]}}, "notes_on_the_results": {"notes": ["Through its 4 Se and 2 Cl, Pt shares edges with 2 Pt.", "The strongest bonds, judged by their lengths, form layers, and the shortest contact between those is Cl–Cl at 3.50 Å.", "No moments survive from a start with parallel spins.", "The band gap is indirect, from the zone-boundary point k = (1, 0, −0.5) to a point near k = (0.5, 0.32, −0.07). The least direct gap lies at the zone-boundary point k = (1, 0, −0.5). Here k is in the reciprocal axes of the conventional cell."]}, "run_times": {"relaxation_and_ground_state": ["The learned potential PET-MAD, first guess at the structure, which DFT may not use (5 atoms): 12 s on 4 vCPUs (AMD EPYC).", "r²SCAN+rVV10 single point, 2 runs (5 atoms): 6 s (64 k-points) and 15 s (80 k-points, spin-polarised) on 4 vCPUs (Intel Xeon).", "r²SCAN+rVV10 relaxation, 2 runs (5 atoms): 15 s (100 k-points, 5 steps) and 18 s (80 k-points, 9 steps) on 4 vCPUs (Intel Xeon).", "r²SCAN+rVV10 relaxation (5 atoms, 360 k-points, 4 steps): 11 s on 16 vCPUs (Intel Xeon).", "r²SCAN+rVV10 single point with band energies, 3 runs (5 atoms, 100 k-points): from 11 s (bands at 17 k-points) to 25 s (bands at 170 k-points) on 4 vCPUs (Intel Xeon), summing to 49 s.", "r²SCAN+rVV10+SOC single point with band energies (5 atoms, 64 k-points, bands at 12 k-points): 18 s on 4 vCPUs (Intel Xeon).", "Together these used 12 vCPU-minutes."]}}